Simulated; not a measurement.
{"material": "amorphous SiO₂/largely crystalline HfO₂ with an oxide layer of 50% Sn and 50% Sr", "family": "dipole layers between amorphous silica and largely crystalline hafnia", "design": {"dopant": "Sr", "codopant": "Sn", "share": 50}, "added_cations_1e14_per_cm2": {"Sn": 3.63, "Sr": 3.63}, "method": "Learned potentials made this structure. NEP89 quenched the two films, and PET-MAD relaxed them, and then, with every mass set to 25 u, melted the middle of the stack at 5000 K, held it at 3200 K for 4.5 ps, cooled it to 1400 K in 9 ps and then to 100 K, and relaxed it. r²SCAN at 500 eV (PAW, Γ point, dipole correction) then relaxed it for up to 12 steps, towards 0.12 eV/Å. Atoms tagged 0 stayed where the potentials put them, and those tagged 2 moved as one body. The undoped stacks' and crystalline oxides' values were calculated beforehand in the DFT code, with the same PAW files. A threshold shift is the vacuum step of a blank, which is the same stack with a layer of HfO₂, less this stack's.", "check_against_measurements": "This method missed its check: for six elements, differences between mean shifts were 0.32 V off, where 0.25 was allowed and predicting no change gives 0.44. That supports a large change's direction, and not its size. The other quantities are unchecked. No measured shift was compared for Sn. Measured with Sr alone, in other stacks: the most negative of five caps of unknown dose (Kirsch et al., Applied Physics Letters, 2008), whose shifts were 0.25 to 0.6 V in size (Sivasubramani et al., VLSI Symposium 2007).", "limits": "There is no silicon channel, gate metal or fixed charge, and the layer was put at the interface by hand. The potentials have no explicit long-range electrostatics. PET-MAD's energies favour large dipoles more than r²SCAN's do, so it probably exaggerates differences between layers. The slab's free faces can set its gap. The melt's height is fixed by an assumed volume for each oxide, which the added thickness mostly repeats.", "note": "This is one small glass. Its step scatters from glass to glass by 0.6 to 1.2 V, depending on the layer, so only the mean of many is a prediction. A state's shares are as the DFT code divides it among the atoms, and another division would give other shares.", "zero_of_the_shifts": "The blank only adds HfO₂ to HfO₂, which should shift nothing, yet its vacuum step lies 0.26 ± 0.05 V from that of the stack with no layer, for an unknown cause. So the zero of these shifts is unsure by about that much, and those from the blank were mostly more negative than the measured ones.", "threshold_shift_of_all_cells_V": {"mean": -0.624, "standard_error": 0.077, "cells": 123, "mean_from_the_stack_with_no_layer": -0.378}, "r2SCAN": {"vacuum_step_hafnia_less_silica_eV": -0.295, "slab_gap_eV": 3.593, "highest_filled_state_shares": {"O": 0.95, "Si": 0.0, "Hf": 0.05, "Sr": 0.0, "Sn": 0.0}, "lowest_empty_state_shares": {"O": 0.59, "Si": 0.03, "Hf": 0.1, "Sr": 0.03, "Sn": 0.25}, "threshold_shift_V": -0.252, "largest_force_left_eV_per_angstrom": 0.078, "dopants": {"Sn": {"effective_coordination_number": 5.24, "oxygen_bond_angstrom": 2.047, "share_of_its_oxygens_on_Si": 0.33, "share_of_its_oxygens_on_Hf": 0.56}, "Sr": {"effective_coordination_number": 5.57, "oxygen_bond_angstrom": 2.538, "share_of_its_oxygens_on_Si": 0.4, "share_of_its_oxygens_on_Hf": 0.6}}, "Si_O_Si_bridges": 44, "oxygens_on_one_Si": 8, "O_O_bonds": 0}, "structure_from_the_learned_potentials": {"cell_angstrom": [10.5, 10.5, 29.0], "elements": "O O Si Si O O O O O Si O O O Si Si Si O O Si O Si O O Si O Si O Si O O O O O O O Si Si O Si O Si Si Si O O O Si Si O Si O O O O Si O O Si O O O O O O Si O O O O O Si O Hf O O O O Hf Hf Hf O O O O O Hf O Hf O Hf O O O O Hf Hf O O Hf O O O Hf Hf Hf O O O O Hf O O Hf O O Hf Hf O O O O O O O O Hf O Hf O O O O Hf O O O Hf Hf O Hf O O Hf O Sr Sn O O O O O O O O Sr O O Sr Sn Sn O Sn Sr O", "tags": "01011100010100111110101100111011011000000010000101000001101110110101001122121222111121212111222212121112122211222112112212211112111212212221121211111111111111111111", "positions_angstrom": [[4.548, 9.423, 6.245], [9.792, 3.49, 9.326], [1.286, 8.733, 8.854], [0.579, 2.554, 9.711], [4.363, 2.084, 13.383], [3.661, 0.398, 10.29], [8.358, 1.677, 8.415], [8.595, 7.397, 7.709], [8.01, 4.345, 7.52], [4.19, 6.713, 10.219], [7.079, 8.586, 5.756], [0.406, 1.654, 11.046], [4.397, 6.359, 8.632], [4.321, 5.8, 7.136], [6.454, 8.571, 13.178], [9.934, 1.404, 12.351], [8.972, 8.902, 9.776], [5.984, 6.953, 13.503], [9.674, 6.329, 11.758], [0.946, 1.65, 8.397], [9.36, 7.435, 9.133], [2.76, 8.645, 8.167], [5.975, 1.383, 9.686], [3.88, 3.305, 12.452], [8.089, 6.135, 5.529], [7.242, 4.876, 6.176], [7.289, 8.581, 11.769], [4.335, 1.732, 9.74], [2.743, 9.93, 12.581], [6.336, 0.711, 5.273], [3.895, 8.259, 10.654], [2.965, 5.811, 10.754], [6.229, 2.314, 7.313], [6.847, 1.858, 17.695], [2.312, 3.75, 12.416], [0.662, 1.818, 6.786], [0.393, 9.435, 6.179], [3.767, 2.085, 8.247], [6.037, 2.273, 5.715], [2.039, 2.406, 6.211], [8.977, 3.139, 7.984], [6.831, 1.205, 8.313], [2.996, 9.6, 11.045], [0.237, 0.528, 5.88], [6.647, 10.227, 7.692], [4.456, 2.57, 5.574], [3.451, 2.866, 6.83], [8.785, 9.074, 11.368], [1.895, 8.942, 5.738], [1.867, 4.724, 11.163], [9.952, 2.892, 6.702], [6.951, 3.549, 5.204], [3.434, 4.455, 7.112], [9.718, 8.455, 5.586], [8.378, 7.651, 6.121], [4.343, 2.901, 10.897], [1.722, 3.677, 9.934], [3.227, 8.516, 6.593], [8.933, 0.123, 11.845], [0.549, 5.526, 11.578], [0.012, 0.941, 13.76], [3.613, 6.975, 6.265], [6.986, 4.482, 12.458], [5.526, 6.227, 11.01], [6.135, 9.835, 6.195], [8.926, 6.343, 10.286], [0.512, 7.299, 9.031], [9.847, 7.994, 12.049], [0.296, 9.447, 7.792], [5.799, 5.492, 6.569], [5.826, 5.584, 12.471], [1.539, 9.392, 10.296], [1.521, 0.102, 22.267], [5.356, 8.856, 21.788], [0.884, 9.31, 15.748], [0.152, 0.106, 23.74], [1.414, 6.955, 20.219], [9.358, 1.852, 23.367], [1.52, 7.102, 22.266], [9.358, 8.85, 23.37], [4.09, 3.938, 19.63], [3.936, 6.576, 19.373], [8.73, 6.861, 16.465], [0.958, 1.797, 17.425], [5.401, 7.105, 23.746], [5.649, 6.259, 15.94], [8.213, 0.102, 23.795], [5.533, 5.458, 19.607], [2.633, 1.852, 21.983], [9.073, 4.245, 20.091], [3.974, 0.907, 18.918], [9.459, 7.839, 19.004], [0.153, 7.105, 23.74], [8.212, 3.602, 23.794], [4.105, 8.851, 23.371], [6.769, 7.102, 22.272], [9.311, 2.454, 19.344], [0.106, 5.358, 21.782], [7.039, 9.926, 16.058], [7.881, 1.852, 21.983], [6.31, 5.807, 17.787], [9.978, 0.006, 19.125], [8.148, 0.694, 18.71], [1.52, 3.602, 22.266], [7.736, 7.417, 18.18], [8.212, 7.101, 23.796], [5.401, 0.104, 23.744], [7.882, 5.353, 21.983], [2.385, 1.196, 15.182], [5.257, 2.174, 19.194], [7.883, 8.851, 21.984], [5.401, 3.604, 23.746], [4.105, 5.352, 23.372], [3.619, 8.931, 15.282], [1.2, 3.616, 20.137], [4.106, 1.851, 23.373], [0.469, 0.678, 15.722], [6.816, 6.989, 20.081], [0.106, 8.856, 21.783], [5.355, 5.357, 21.788], [9.116, 5.229, 18.512], [0.152, 3.603, 23.738], [2.96, 3.603, 23.794], [6.703, 0.626, 20.052], [6.316, 8.036, 16.414], [0.754, 1.653, 19.371], [7.007, 3.854, 20.117], [6.77, 0.101, 22.272], [7.436, 2.27, 14.505], [2.016, 8.507, 18.143], [7.55, 9.023, 14.303], [2.961, 0.102, 23.794], [2.342, 7.856, 16.286], [0.106, 1.857, 21.781], [2.634, 8.852, 21.98], [1.677, 0.013, 20.193], [9.357, 5.352, 23.368], [6.769, 3.602, 22.272], [5.354, 1.857, 21.788], [2.368, 5.293, 19.497], [7.334, 9.428, 18.083], [2.96, 7.102, 23.793], [0.561, 8.756, 19.538], [2.633, 5.352, 21.981], [9.781, 7.998, 14.567], [6.14, 2.632, 15.94], [9.747, 4.027, 15.457], [1.417, 5.054, 17.786], [5.507, 0.635, 15.533], [4.722, 3.197, 17.151], [9.059, 5.861, 13.17], [6.65, 4.61, 15.257], [8.842, 0.283, 16.383], [9.001, 2.716, 12.475], [6.667, 1.554, 12.303], [5.389, 9.771, 13.081], [4.53, 4.721, 12.973], [4.033, 9.164, 19.633], [3.782, 0.101, 14.227], [10.176, 5.492, 16.75], [0.935, 6.576, 15.592], [8.348, 4.051, 13.967], [2.562, 3.473, 16.177], [3.741, 6.251, 16.176]]}, "structure_after_r2SCAN": {"cell_angstrom": [10.5, 10.5, 29.0], "elements": "O O Si Si O O O O O Si O O O Si Si Si O O Si O Si O O Si O Si O Si O O O O O O O Si Si O Si O Si Si Si O O O Si Si O Si O O O O Si O O Si O O O O O O Si O O O O O Si O Hf O O O O Hf Hf Hf O O O O O Hf O Hf O Hf O O O O Hf Hf O O Hf O O O Hf Hf Hf O O O O Hf O O Hf O O Hf Hf O O O O O O O O Hf O Hf O O O O Hf O O O Hf Hf O Hf O O Hf O Sr Sn O O O O O O O O Sr O O Sr Sn Sn O Sn Sr O", "tags": "01011100010100111110101100111011011000000010000101000001101110110101001122121222111121212111222212121112122211222112112212211112111212212221121211111111111111111111", "positions_angstrom": [[4.548, 9.423, 6.245], [9.802, 3.487, 9.32], [1.286, 8.733, 8.854], [0.597, 2.563, 9.701], [4.453, 2.136, 13.374], [3.671, 0.382, 10.245], [8.358, 1.677, 8.415], [8.595, 7.397, 7.709], [8.01, 4.345, 7.52], [4.2, 6.715, 10.205], [7.079, 8.586, 5.756], [0.476, 1.614, 10.996], [4.397, 6.359, 8.632], [4.321, 5.8, 7.136], [6.488, 8.545, 13.046], [9.968, 1.367, 12.264], [9.007, 8.903, 9.715], [6.073, 6.916, 13.392], [9.684, 6.31, 11.707], [0.946, 1.65, 8.397], [9.369, 7.422, 9.117], [2.76, 8.645, 8.167], [5.973, 1.372, 9.675], [3.941, 3.321, 12.42], [8.089, 6.135, 5.529], [7.242, 4.876, 6.176], [7.326, 8.532, 11.645], [4.336, 1.725, 9.726], [2.751, 9.932, 12.529], [6.336, 0.711, 5.273], [3.898, 8.256, 10.618], [2.983, 5.816, 10.755], [6.229, 2.314, 7.313], [6.929, 1.597, 17.385], [2.365, 3.753, 12.408], [0.662, 1.818, 6.786], [0.393, 9.435, 6.179], [3.767, 2.085, 8.247], [6.037, 2.273, 5.715], [2.039, 2.406, 6.211], [8.977, 3.139, 7.984], [6.831, 1.205, 8.313], [3.007, 9.593, 11.006], [0.237, 0.528, 5.88], [6.647, 10.227, 7.692], [4.456, 2.57, 5.574], [3.451, 2.866, 6.83], [8.819, 9.055, 11.302], [1.895, 8.942, 5.738], [1.894, 4.722, 11.161], [9.952, 2.892, 6.702], [6.951, 3.549, 5.204], [3.434, 4.455, 7.112], [9.718, 8.455, 5.586], [8.378, 7.651, 6.121], [4.352, 2.896, 10.864], [1.738, 3.684, 9.925], [3.227, 8.516, 6.593], [8.951, 0.105, 11.756], [0.565, 5.508, 11.556], [0.042, 0.879, 13.656], [3.613, 6.975, 6.265], [7.028, 4.423, 12.285], [5.565, 6.233, 10.931], [6.135, 9.835, 6.195], [8.929, 6.316, 10.241], [0.512, 7.299, 9.031], [9.88, 7.974, 11.975], [0.296, 9.447, 7.792], [5.799, 5.492, 6.569], [5.902, 5.551, 12.359], [1.538, 9.395, 10.285], [1.711, -0.09, 21.959], [5.546, 8.664, 21.48], [1.025, 9.214, 15.574], [0.342, -0.086, 23.432], [1.574, 6.772, 19.921], [9.548, 1.659, 23.059], [1.71, 6.91, 21.958], [9.548, 8.658, 23.062], [4.258, 3.744, 19.393], [4.111, 6.378, 19.094], [8.747, 6.658, 16.164], [1.086, 1.709, 17.22], [5.591, 6.913, 23.438], [5.744, 6.188, 15.698], [8.402, -0.091, 23.487], [5.697, 5.246, 19.305], [2.823, 1.66, 21.675], [9.222, 4.097, 19.818], [4.16, 0.688, 18.62], [9.704, 7.677, 18.525], [0.343, 6.912, 23.432], [8.402, 3.41, 23.486], [4.295, 8.658, 23.063], [6.959, 6.91, 21.964], [9.466, 2.314, 19.073], [0.295, 5.166, 21.474], [7.09, 9.875, 15.949], [8.071, 1.66, 21.676], [6.442, 5.669, 17.502], [10.135, -0.16, 18.904], [8.337, 0.573, 18.463], [1.71, 3.41, 21.958], [7.869, 7.279, 17.922], [8.402, 6.909, 23.488], [5.591, -0.088, 23.436], [8.071, 5.161, 21.675], [2.467, 1.106, 15.019], [5.4, 1.967, 18.963], [8.073, 8.659, 21.676], [5.591, 3.412, 23.438], [4.295, 5.159, 23.064], [3.76, 8.765, 15.059], [1.396, 3.437, 19.837], [4.296, 1.658, 23.065], [0.576, 0.572, 15.581], [7.012, 6.78, 19.795], [0.296, 8.664, 21.475], [5.545, 5.164, 21.48], [9.243, 5.093, 18.254], [0.342, 3.411, 23.43], [3.15, 3.411, 23.486], [6.883, 0.458, 19.787], [6.379, 7.971, 16.237], [0.909, 1.487, 19.154], [7.175, 3.663, 19.812], [6.96, -0.091, 21.964], [7.535, 2.165, 14.346], [2.221, 8.329, 17.892], [7.569, 9.04, 14.155], [3.15, -0.091, 23.486], [2.447, 7.704, 16.033], [0.295, 1.665, 21.473], [2.824, 8.66, 21.672], [1.866, -0.167, 19.892], [9.547, 5.16, 23.06], [6.959, 3.41, 21.964], [5.544, 1.665, 21.48], [2.532, 5.126, 19.212], [7.49, 9.279, 17.908], [3.15, 6.91, 23.485], [0.738, 8.581, 19.247], [2.823, 5.16, 21.674], [9.802, 8.007, 14.477], [6.18, 2.525, 15.705], [9.843, 3.909, 15.236], [1.536, 4.951, 17.509], [5.538, 0.537, 15.324], [4.82, 3.089, 16.955], [9.031, 5.844, 13.092], [6.7, 4.505, 15.026], [8.97, 0.127, 16.222], [9.057, 2.691, 12.332], [6.703, 1.475, 12.212], [5.405, 9.718, 12.875], [4.585, 4.75, 12.897], [4.245, 8.941, 19.319], [3.862, 0.002, 14.13], [10.277, 5.39, 16.494], [0.992, 6.488, 15.327], [8.393, 3.984, 13.819], [2.68, 3.413, 15.895], [3.84, 6.089, 15.931]]}, "run_times": ["melt and quench of 2 cells with the learned potential PET-MAD, 64 runs (164 atoms): 2,154 to 6,388 s each on 4 vCPUs (AMD EPYC, Intel Xeon).", "r²SCAN relaxation, 127 runs (164 atoms): 113 to 1,072 s each on 16 vCPUs (AMD EPYC, Intel Xeon).", "HSE06 single point, 3 runs (164 atoms): 432 to 1,224 s each on 16 vCPUs (AMD EPYC, Intel Xeon)."]}